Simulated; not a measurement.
{"formula": "GeTe", "space_group": "R3m", "property": "point defect", "of": {"defect": "Ge on Te's site"}, "method": {"name": "HSE06 supercell at one k-point, with the atoms relaxed from where r²SCAN+rVV10 left them after a search in PBEsol, and corrected for its size, with r²SCAN+rVV10's changes of energy in a larger supercell of 100 atoms", "program": "VASP 6.6.1, with our DFT code for the band gap and the permittivities, and pydefect 0.10.1 for the correction", "known_error": "This sort of defect wasn't checked systematically, but donors' levels deeper than 0.1 eV were 0.3 eV from measured ones on average, and anion vacancies' 0.5 eV; those tests had no larger supercell and no relaxation in the hybrid."}, "notes": ["Charges from 0 to −2 were calculated, in a supercell of 50 atoms whose images lie 10.8 Å apart. There, at one mean-value k-point, away from Γ, VASP relaxed 14 defect structures with PBEsol, and then, with r²SCAN+rVV10, the best at each charge that the defect held. A relaxation stops, often at its first step in the second functional, once it is predicted to gain under 4 meV more in the first or 8 meV in the second, and that gain is counted. One that runs out of steps may have up to 50 meV left. The size correction (after Kumagai and Oba) uses a static permittivity of 39 to 104 by axis.", "Only the nearest neighbours are listed, so longer bonds may be left out.", "A shallow level's depth isn't the hybrid's own, since the model takes its mass and permittivity from the study in r²SCAN.", "The remaining notes are on the crystal's structure and ground state.", "A real form can lie above another if it is made at high pressure or temperature. DFT can also misrank two forms, as r²SCAN puts rutile above anatase, and hcp Co above bcc.", "Without spin–orbit coupling, a narrow gap in r²SCAN+rVV10 of a compound of Sb, Te, Hg or Tl can be too wide as well as too narrow."], "caution": "The crystal's structure or ground state is in some doubt; see the notes after the results.", "values": {"host_band_gap_eV": 0.73, "stable_charges": [0, -1, -2], "further_charges_may_be_stable": true, "transition_levels": [{"charges": "0/-1", "above_valence_band_eV": 0.0, "below_conduction_band_eV": 0.73, "kind": "shallow acceptor"}, {"charges": "-1/-2", "above_valence_band_eV": 0.0, "below_conduction_band_eV": 0.73, "kind": "shallow acceptor"}]}, "structure": {"cell": {"a": 4.172, "c": 10.81}, "sites": [["Ge", "3a", 0, 0, 0], ["Te", "3a", 0, 0, 0.4677]], "relaxed_in": "r²SCAN+rVV10", "starting_structure": "a calculated one from the Materials Project"}, "ground_state": {"method": "r²SCAN+rVV10", "program": "our DFT code", "energy_above_hull_meV_per_atom": 24, "magnetic_order": "none"}, "notes_on_the_results": {"notes": ["VASP then relaxed the perfect cell and three of the defect's structures in HSE06, on the same lattice but without dispersion forces. The perfect cell's atoms moved by up to 0.01 Å, which gained 0.02 eV, and the defect's structures were given the same moves beforehand. The valence-band top is the perfect cell's highest level, moved by r²SCAN's step from its k-point to the true top, and the gap of 0.7 eV is HSE06's by our DFT code. These values leave out spin–orbit coupling, which narrows the ground state's gap by 0.08 eV.", "With r²SCAN+rVV10, VASP also relaxed the states that are stable or nearly so in a larger supercell, of 100 atoms whose images lie 14.0 Å apart, and corrected them likewise. That changed their energies by 0.00 eV at −1 and +0.06 eV at −2. HSE06 wasn't run in that cell, and its energies at those charges are given the same changes.", "As the Fermi level rises through the gap, the defect's charge goes from 0 to −1, then −2. (0/−1) is shallow: no deeper state of its hole was found, and a hydrogen-like model with a calculated band mass of 0.18 free-electron masses binds it by under 0.01 eV. (−1/−2) is shallow: no deeper state of its hole was found, and a hydrogen-like model with a calculated band mass of 0.18 free-electron masses binds it by under 0.01 eV. No positive state was found to be stable in the gap.", "Counting from the valence-band top, the study from r²SCAN+rVV10's energies, in the same gap, has (0/−1) shallow, under 0.01 eV from the valence-band top by a hydrogen-like model; (−1/−2) shallow, under 0.01 eV from the valence-band top by a hydrogen-like model.", "At a charge of −2, it has 6 Ge at 2.60 to 2.85 Å, where Te had 6 Ge at 2.80 to 3.24 Å.", "At a charge of 0 it can rearrange, but the best such structure that was found misses being stable by 0.08 eV where it comes nearest: it has 5 Ge at 2.62 to 2.87 Å, where Te had 6 Ge at 2.80 to 3.24 Å, and lies 0.7 Å off the site.", "The defect's own relaxation in HSE06 gained 0.02 eV at 0, 0.01 eV at −1 and 0.02 eV at −2.", "No run was made at a positive charge, since the search stops where PBEsol shows no level of the defect's own for more holes, so such a state isn't ruled out.", "The remaining notes are on the crystal's structure and ground state.", "The crystal lies 24 meV per atom above another structure of this formula, one from Alexandria in space group R-3m, whose strongest bonds, judged by their lengths, form layers."]}, "run_times": {"this_property": ["Our DFT code, r²SCAN single point, 2 runs (2 atoms): 4 s (9×9×9 k-mesh) and 7 s (196 k-points) on 4 vCPUs (Intel Xeon).", "Our DFT code, r²SCAN single point with band energies, 4 runs (2 atoms): from 4 s (432 k-points, bands at 45 k-points) to 12 s (432 k-points, bands at 249 k-points) on 4 vCPUs, summing to 24 s.", "Our DFT code, HSE06 single point with band energies (2 atoms, 7×7×7 k-mesh, bands at 8 k-points): 24 s on 16 vCPUs (AMD EPYC).", "Our DFT code, r²SCAN DFPT Γ-point phonons, permittivity and Born charges with their ground state (2 atoms, 9×9×9 k-mesh, 18×18×18 k-mesh for the density and further k-points of its own for the field's response): 2.0 min on 4 vCPUs (AMD EPYC).", "pydefect, finite-size charge corrections, 10 runs: 2 s each on 4 vCPUs, summing to 20 s.", "Its runs, timed or not, include those on the perfect crystal, and the semilocal search for the defect's structures."]}}